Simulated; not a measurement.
{"formula": "C20H32Cl2CuN4O12", "space_group": "P-1", "property": "magnetic ordering temperature, exchange couplings and magnons", "method": {"name": "r²SCAN+rVV10 fit to collinear orders' energies, with a classical Monte Carlo", "program": "The DFT code and UppASD 6.0.2", "known_error": "Our tests had too few crystals with such spins to give its error."}, "notes": ["These values belong to the calculated collinear order, which may well not be the real one, and another order would have others.", "The couplings are from the energies of collinear orders, with the relaxed crystal held. 12 runs were made, in cells of up to 142 atoms. The k-meshes have 8 to 12 points.", "This fit gave KCuF₃ five times its measured temperature, so with spins on Cu its temperatures may be far too high.", "The remaining notes are on the crystal's structure and ground state.", "r²SCAN binds monovalent Cu in oxides too weakly against divalent Cu and the metal, by about 0.1 eV for each Cu atom in our test against measurement. So it makes Cu₂O unstable against CuO and Cu, though the real one is stable.", "Without a U, the gap in r²SCAN+rVV10 of a compound with moments on an open d shell can be several times too narrow.", "r²SCAN+rVV10 can choose the wrong magnetic order, or give one to a crystal that really has none."], "caution": "The crystal's structure or ground state is in some doubt; see the notes after the results.", "values": {"curie_temperature_K": null}, "structure": {"cell": {"a": 6.408, "b": 10.19, "c": 10.279, "alpha": 85.59, "beta": 73.76, "gamma": 89.69}, "sites": [["N", "2i", 0.1908, 0.7015, 0.5915], ["N", "2i", 0.3619, 0.0842, 0.3174], ["H", "2i", 0.1029, 0.6023, 0.7832], ["H", "2i", 0.1103, 0.7873, 0.1578], ["H", "2i", 0.1298, 0.8374, 0.7955], ["H", "2i", 0.1525, 0.7709, 0.9378], ["H", "2i", 0.1624, 0.3838, 0.6975], ["H", "2i", 0.181, 0.912, 0.2132], ["H", "2i", 0.2128, 0.2068, 0.619], ["H", "2i", 0.2278, 0.4045, 0.9475], ["H", "2i", 0.2874, 0.1788, 0.94], ["H", "2i", 0.2754, -0.0036, 0.5132], ["H", "2i", 0.286, 0.7882, 0.3956], ["H", "2i", 0.3481, 0.5758, 0.291], ["H", "2i", 0.3932, 0.0487, 0.8785], ["H", "2i", 0.3783, 0.4018, 0.2126], ["H", "2i", 0.4327, 0.1803, 0.1266], ["H", "2i", 0.4654, 0.363, 0.9274], ["Cu", "1a", 0, 0, 0], ["C", "2i", 0.158, 0.5896, 0.6755], ["C", "2i", 0.192, 0.4682, 0.6239], ["C", "2i", 0.2603, 0.4562, 0.4835], ["C", "2i", 0.2654, 0.2099, 0.5092], ["C", "2i", 0.2599, 0.694, 0.4549], ["C", "2i", 0.2945, 0.3281, 0.4262], ["C", "2i", 0.294, 0.5743, 0.4006], ["C", "2i", 0.2986, 0.0905, 0.4538], ["C", "2i", 0.3554, 0.3168, 0.2854], ["C", "2i", 0.3872, 0.1956, 0.2336], ["O", "2i", 0.0583, 0.8725, 0.1894], ["O", "2i", 0.133, 0.8547, 0.8894], ["O", "2i", 0.1559, 0.8168, 0.639], ["O", "2i", 0.2888, 0.0819, 0.9591], ["O", "2i", 0.3318, 0.3398, 0.9055], ["O", "2i", 0.3989, 0.9692, 0.2667], ["Cl", "2i", 0.2101, 0.6046, 0.0534]], "relaxed_in": "r²SCAN+rVV10", "starting_structure": "a measured one from the Crystallography Open Database"}, "ground_state": {"method": "r²SCAN+rVV10", "program": "dft", "energy_above_hull_meV_per_atom": 261, "magnetic_order": "ferromagnetic", "kind_of_order_is_decided_in_this_method": false}, "notes_on_the_results": {"notes": ["They are fitted to E = −Σ J e·e over pairs of unit vectors, so a positive J favours parallel spins. There are 3 couplings, out to 10.3 Å, which take in those of longer bonds. Of the couplings, 1 is too small to tell from none, and taken as none. The fit misses the energies by 0.00 meV per spin, where those energies span 0.01 meV per spin. The spins are Cu 1.0 μB, by the orders' net moments.", "No coupling reaches 0.01 meV, so its spins are as good as free, and there are no values.", "The remaining notes are on the crystal's structure and ground state.", "Its volume ends 6% smaller than in the measured structure from which it began. The calculation leaves out thermal and zero-point expansion.", "The magnetic order is undecided, since the lowest states are too close to rank with confidence."]}, "run_times": {"this_property": ["r²SCAN+rVV10 single point, 12 runs (142 atoms, spin-polarised): from 15 s (8 k-points) to 45 s (12 k-points) on 16 vCPUs, summing to 4.5 min."]}}